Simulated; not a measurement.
{"formula": "Ag2Mo3OSe6", "space_group": "P-62m", "property": "orbital make-up of the electronic states", "method": {"name": "r²SCAN, with Löwdin's projections of the states", "program": "our DFT code", "known_error": "In our tests on 61 crystals, our DFT code and VASP agreed within 0.05 eV on a centre and 1 point on a share nine times in ten, but another choice of orbitals often changes a share by 10 to 60% of itself, and typically moves a centre by 0.1 eV, or by 0.3 for an early metal's d and 0.7 for a metal's p."}, "notes": ["Our DFT code projects the states on free atoms' orbitals, made orthogonal by Löwdin's method, and our own script averages over energy, so counts and shares are approximate.", "A shell's centre is the mean energy of the middle 80% of its filled states, over all its element's atoms, and its marks are the means around their 10% and 90% points. Its count includes its share of the bonds, so a formally empty shell has one too.", "What a shell has below the lowest energy that is counted, as in the 2s bands of N, O and F, is left out, so its count can be short.", "Energies are from the Fermi level, and states are counted down to −12 eV. A shell may have gaps between its marks, so its centre is a mean and needn't be a level. Weight in a distant band can pull a mark far out, and the centre too.", "Densities of states are of both spins, and are converged to about 5%, except beside narrow peaks and in dips. Those at the Fermi level are averaged over about 0.1 eV, so beside a steep edge they take in its tail.", "The rest of the states lies in shells that aren't named, such as most elements' outer s, or in no orbital, as between the atoms. Most metals' empty p shells aren't projected on, so their neighbours' counts and shares take in part of that weight.", "These states are calculated without spin–orbit coupling, which would split Se 4p.", "The remaining notes are on the crystal's structure and ground state.", "r²SCAN can give a metal moments that are too large, or that the real one lacks, and can choose the wrong order."], "caution": "The crystal's structure or ground state is in some doubt; see the notes after the results.", "structure": {"cell": {"a": 5.744, "c": 8.211}, "sites": [["Ag", "2c", "1/3", "2/3", 0], ["Mo", "3g", 0.3039, 0, 0.5], ["O", "1a", 0, 0, 0], ["Se", "2e", 0, 0, 0.2783], ["Se", "4h", "1/3", "2/3", 0.3074]], "relaxed_in": "r²SCAN", "starting_structure": "a calculated one, made by putting other elements into a structure from the Materials Project or the Crystallography Open Database and relaxing it with the learned potential PET-OMat"}, "values": {"filled_shells": {"Ag 4d": {"electrons_per_atom": 9.8, "centre_eV": -4.6, "lower_mark_eV": -5.7, "upper_mark_eV": -3.6}, "Mo 4d": {"electrons_per_atom": 5.0, "centre_eV": -3.48, "lower_mark_eV": -6.3, "upper_mark_eV": -1.4}, "O 2p": {"electrons_per_atom": 4.8, "centre_eV": -2.35, "lower_mark_eV": -5.4, "upper_mark_eV": -1.1}, "Se 4p": {"electrons_per_atom": 4.1, "centre_eV": -4.68, "lower_mark_eV": -6.9, "upper_mark_eV": -2.3}}, "states_at_the_fermi_level_per_eV_per_atom": 0.087, "mean_states_per_eV_per_atom_in_ranges_from_the_fermi_level": {"−1.5 to 0 eV": 0.15, "−0.3 to 0 eV": 0.17, "0 to 0.3 eV": 0.077, "0 to 1.5 eV": 0.72}, "shares_at_the_fermi_level_percent": {"Mo 4d": 44, "Se 4p": 30, "O 2p": 8, "Ag 4d": 1, "the rest": 17}, "states_at_the_fermi_level_per_eV_per_atom_of_its_element": {"Ag 4d": 0.004, "Mo 4d": 0.15, "O 2p": 0.079, "Se 4p": 0.052}}, "ground_state": {"method": "r²SCAN", "program": "our DFT code", "energy_above_hull_meV_per_atom": 470, "magnetic_order": "antiferromagnetic", "kind_of_order_is_decided_in_this_method": false}, "notes_on_the_results": {"notes": ["Within 1.5 eV of the Fermi level the density of states, per eV and atom and averaged over about 0.1 eV, is highest (1.19) at +0.55 eV. Unaveraged, it is under 0.002, as in a gap or a very light band, from about −1.26 to −0.96 eV.", "The remaining notes are on the crystal's structure and ground state.", "The magnetic order is undecided, since the lowest states are too close to rank with confidence."]}, "run_times": {"this_property": ["Our DFT code, r²SCAN single point with density of states (24 atoms, 120 k-points, 672-point k-mesh for the density of states, spin-polarised): 14 min on 16 vCPUs (AMD EPYC)."]}}